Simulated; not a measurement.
{"formula": "CaMg2Se3", "space_group": "Immm", "property": "refractive index and optical absorption", "method": {"name": "r²SCAN by independent particles, moved to HSE06's gap, without excitons, local fields, phonons or spin–orbit coupling", "program": "dft", "known_error": "In our tests on 54 crystals with direct gaps over 1.2 eV, it missed the refractive index measured below the gap by 3% on average, while Abbe numbers were about a quarter too high, and absorption near the edge was often only half the measured."}, "notes": ["The onsets share the error of HSE06's gap. In our tests on 150 semiconductors to which it gave 1 to 4 eV, HSE06 missed the measured gap by 0.3 eV on average, and was up to about 1 eV too narrow in ionic ones.", "The remaining notes are on the crystal's structure and ground state.", "The gap in r²SCAN is typically 20 to 30% too narrow, by our tests."], "caution": "Some of these results are doubtful; see the notes after them.", "structure": {"cell": {"a": 3.962, "b": 5.699, "c": 11.921}, "sites": [["Ca", "2a", 0, 0, 0], ["Mg", "4i", 0, 0, 0.333], ["Se", "2d", 0.5, 0, 0.5], ["Se", "4j", 0.5, 0, 0.1786]], "relaxed_in": "r²SCAN", "starting_structure": "a calculated one from the Alexandria database"}, "values": {"refractive_index_at_long_wavelengths": 2.39, "electronic_permittivity": 5.7, "refractive_index_at_589_nm": 2.51, "refractive_index_at_589_nm_by_polarisation": {"along a": 2.51, "along b": 2.52, "along c": 2.52}, "birefringence_at_long_wavelengths": 0.009, "birefringence_at_589_nm": 0.014, "abbe_number": 15, "onset_of_direct_absorption_at_1_per_μm_eV": 3.23, "onset_above_band_gap_eV": 0.12, "onset_of_direct_absorption_at_10_per_μm_eV": 4.35, "direct_absorption_at_589_nm_per_μm": 0, "efficiency_of_an_ideal_solar_cell_0.5_μm_thick_by_direct_absorption_percent": 2.6}, "ground_state": {"method": "r²SCAN", "program": "dft", "energy_above_hull_meV_per_atom": 38, "magnetic_order": "none"}, "notes_on_the_results": {"notes": ["Every transition is moved up by 0.15 eV, which makes the least direct gap 3.12 eV, as in HSE06. That is also its band gap.", "The transition across r²SCAN's least direct gap, at Γ, is allowed: its Kane energy 2|p|²/m is 3.21 eV, as a mean over polarisations (0.00 along a, 9.6 along b and 0.00 along c). Another strong transition lies only 0.10 eV higher, and isn't counted.", "Some polarisation reaches 1 per μm at 3.16 eV, and at 3.28 eV all of them do, a spread of 0.11 eV. By axis, it is first reached at 3.28 eV along a, 3.16 eV along b and 3.25 eV along c.", "Up to 10 eV, the mean ε₂, smoothed, has a peak of 14 at 5.3 eV.", "Sunlight (AM1.5G) offers 1.3 mA/cm² above the band gap of 3.12 eV, of which a film 500 nm thick on a mirror, with no reflection at its front, absorbs 1.0. With only the radiative loss of a perfect absorber with that gap, a film's efficiency would be 2.6%.", "Spin–orbit coupling, which is left out, narrows the least direct gap by 0.12 eV, and may move the onsets by as much."]}, "run_times": {"this_property": ["HSE06 single point (6 atoms, 72 k-points): 13 s on 16 vCPUs (AMD EPYC).", "r²SCAN single point with independent-particle optics, 2 runs (6 atoms, 128 k-points): 8 s (1 k-point for the optics, 18 empty bands) and 67 s (31 empty bands) on 4 vCPUs (AMD EPYC).", "Together these used 8.5 vCPU-minutes."]}}